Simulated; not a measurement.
{"formula": "HfCr2", "space_group": "Cmcm", "property": "orbital make-up of the electronic states", "method": {"name": "r²SCAN, with Löwdin's projections of the states", "program": "our DFT code", "known_error": "In our tests on 61 crystals, our DFT code and VASP agreed within 0.05 eV on a centre and 1 point on a share nine times in ten, but another choice of orbitals often changes a share by 10 to 60% of itself, and typically moves a centre by 0.1 eV, or by 0.3 for an early metal's d and 0.7 for a metal's p."}, "notes": ["Our DFT code projects the states on free atoms' orbitals, made orthogonal by Löwdin's method, and our own script averages over energy, so counts and shares are approximate.", "A shell's centre is the mean energy of the middle 80% of its filled states, over all its element's atoms, and its marks are the means around their 10% and 90% points. Its count includes its share of the bonds, so a formally empty shell has one too.", "Energies are from the Fermi level, and states are counted down to −17 eV. A shell may have gaps between its marks, so its centre is a mean and needn't be a level. Weight in a distant band can pull a mark far out, and the centre too.", "Densities of states are of both spins, and are converged to about 5%, except beside narrow peaks and in dips. Those at the Fermi level are averaged over about 0.1 eV, so beside a steep edge they take in its tail.", "The rest of the states lies in shells that aren't named, such as most elements' outer s, or in no orbital, as between the atoms. Most metals' empty p shells aren't projected on, so their neighbours' counts and shares take in part of that weight.", "These states are calculated without spin–orbit coupling, which would split Hf 5d.", "The remaining notes are on the crystal's structure and ground state.", "r²SCAN puts the magnetic metals Cr, Fe and Co too low in energy beside many of their compounds, so one that has been made can seem unstable, most of all where that element is among its competing phases.", "r²SCAN can give a metal moments that are too large, or that the real one lacks, and can choose the wrong order."], "caution": "The crystal's structure or ground state is in some doubt; see the notes after the results.", "values": {"filled_shells": {"Hf 5d": {"electrons_per_atom": 3.1, "centre_eV": -1.75, "lower_mark_eV": -3.7, "upper_mark_eV": -0.4}, "Cr 3d": {"electrons_per_atom": 5.1, "centre_eV": -1.84, "lower_mark_eV": -3.4, "upper_mark_eV": -0.6}}, "states_at_the_fermi_level_per_eV_per_atom": 0.62, "mean_states_per_eV_per_atom_in_ranges_from_the_fermi_level": {"−1.5 to 0 eV": 1.25, "−0.3 to 0 eV": 0.75, "0 to 0.3 eV": 0.82, "0 to 1.5 eV": 0.92}, "shares_at_the_fermi_level_percent": {"Cr 3d": 67, "Hf 5d": 23, "the rest": 10}, "states_at_the_fermi_level_per_eV_per_atom_of_its_element": {"Hf 5d": 0.42, "Cr 3d": 0.62}}, "structure": {"cell": {"a": 5.241, "b": 8.635, "c": 16.711}, "sites": [["Hf", "8f", 0, 0.1489, 0.1561], ["Hf", "8f", 0, 0.4872, 0.0936], ["Cr", "4a", 0, 0, 0], ["Cr", "4c", 0, 0.6384, 0.25], ["Cr", "8d", 0.25, 0.25, 0], ["Cr", "8f", 0, 0.1833, 0.6248], ["Cr", "8g", 0.2486, 0.3959, 0.25]], "relaxed_in": "r²SCAN", "starting_structure": "a calculated one from the Materials Project"}, "ground_state": {"method": "r²SCAN", "program": "our DFT code", "energy_above_hull_meV_per_atom": 99, "magnetic_order": "ferrimagnetic"}, "notes_on_the_results": {"notes": ["Within 1.5 eV of the Fermi level the density of states, per eV and atom and averaged over about 0.1 eV, is highest (1.63) at −0.85 eV. It stays above half of that from −2.73 to −0.18 eV, which reaches beyond those 1.5 eV. Within 1.5 eV of the Fermi level it is lowest (0.62) at the Fermi level.", "The remaining notes are on the crystal's structure and ground state.", "The crystal's relaxation began in space group P6_3/mmc with 24 atoms in the primitive cell, and didn't keep that symmetry.", "Another structure of this formula, one from the Materials Project in space group Fd-3m, lies 14 meV per atom below the crystal."]}, "run_times": {"this_property": ["Our DFT code, r²SCAN single point with density of states (24 atoms, 192 k-points, 900-point k-mesh for the density of states, spin-polarised): 19 min on 16 vCPUs (Intel Xeon)."]}}